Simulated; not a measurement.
{"formula": "V5Si3", "space_group": "I4/mcm", "property": "relaxed structure and ground state", "method": {"name": "PBE", "program": "dft", "in_general": "The crystal is relaxed with density functional theory in a plane-wave PAW code, using PBE, a GGA functional, with spin. DFT starts from a learned potential's guess (PET-MAD or PET-OMat) where that lies near the starting structure, and from the starting structure too where the guess goes far. A few collinear magnetic orders are tried wherever a moment survives, and the relaxation keeps the starting symmetry unless such an order lowers it. All this is at 0 K, for perfectly ordered crystals, without zero-point energy, spin–orbit coupling, a Hubbard U or long-range dispersion forces."}, "values": {"volume_Å3_per_atom": 13.05, "density_g_per_cm3": 5.39, "formation_energy_eV_per_atom": -0.587, "band_gap_eV": 0.0, "magnetic_order": "none"}, "structure": {"cell": {"a": 9.396, "c": 4.729}, "sites": [["V", "4b", 0, 0.5, 0.25], ["V", "16k", 0.0747, 0.2247, 0], ["Si", "4a", 0, 0, 0.25], ["Si", "8h", 0.1658, 0.6658, 0]], "relaxed_in": "PBE", "starting_structure": "a measured one from the Crystallography Open Database", "before_relaxation": {"space_group": "I4/mcm", "cell": {"a": 9.429, "c": 4.756}, "sites": [["V", "4b", 0, 0.5, 0.25], ["V", "16k", 0.074, 0.223, 0], ["Si", "4a", 0, 0, 0.25], ["Si", "8h", 0.17, 0.67, 0]]}}, "measured": ["Measured at an unlisted temperature: a = 9.429 Å and c = 4.756 Å (Acta Chemica Scandinavica 9, 1107, 1955; COD 1539602). The relaxed volume is 1.3% smaller. In the measured cell, the relaxed fractional coordinates put every atom within 0.06 Å of its measured place."], "notes_on_the_results": {"notes": ["Relaxed V₅Si₃: space group I4/mcm, 16 atoms in the primitive cell, 13.05 Å³ per atom, 5.39 g/cm³", "Neighbours: V1 has 10 V (2 at 2.36 and 8 at 2.93 Å) and 4 Si at 2.50 Å. V2 has 6 Si at 2.48 to 2.72 Å and 9 V at 2.66 to 3.15 Å. Si1 has 2 Si at 2.36 Å and 8 V at 2.52 Å. Si2 has 10 V (2 at 2.48, 4 at 2.50 and 4 at 2.72 Å).", "Formation energy: −0.587 eV per atom, from bcc V (space group Im-3m) and Si (space group Fd-3m).", "Magnetism: no moments. No lower state came from starting with parallel or opposed spins.", "Band gap (PBE): none, so it is a metal. The density of states at the Fermi level, averaged over about 0.1 eV, is 0.65 per eV per atom."]}, "run_times": {"this_calculation": ["PBE single point, 16 runs: from 5 s (16 atoms, 45 k-points, spin-polarised) to 33 s (32 atoms, 80 k-points, spin-polarised, light settings) on 4 vCPUs, summing to 4.1 min.", "PBE relaxation (16 atoms, 180 k-points, 6 steps): 13 s on 4 vCPUs (AMD EPYC).", "PBE single point with band energies (16 atoms, 320 k-points, bands at 129 k-points): 7 s on 16 vCPUs (AMD EPYC).", "Together these used 19 vCPU-minutes."]}}